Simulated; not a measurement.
{"formula": "RbAlSiO4", "space_group": "P6_3", "property": "relaxed structure and formation energy", "method": {"name": "r²SCAN", "program": "dft", "known_error": "On oxides and halides in our tests, it missed measured formation enthalpies by 0.07 eV per atom and volumes by 1% on average. Its competing phases and elements may have used any of our builds. Put on one zero, their energies agreed within 0.13 meV per atom in nine of ten, but about one magnetic run in fifty ended in another state."}, "notes": ["A learned potential took the relaxation's first steps, and DFT finished it. No distortion of lower symmetry was looked for, except any that an order of spins or orbitals brings, so the crystal may be unstable against one.", "The hull is built from a list of measured and predicted phases of these elements, in the same method. Most of those were relaxed by a learned potential and then loosely by DFT, which in a few left the potential's cell as it was.", "A label such as O1 counts that element's sites, in the structure's order.", "The formation energy is relative to bcc Rb, fcc Al, diamond Si and O₂ molecules.", "The gap in r²SCAN is typically 20 to 30% too narrow, by our tests."], "structure": {"cell": {"a": 5.266, "c": 8.813}, "sites": [["Rb", "2a", 0, 0, 0], ["Al", "2b", "1/3", "2/3", 0.1913], ["Si", "2b", "1/3", "2/3", 0.8098], ["O", "2b", "1/3", "2/3", 0.9937], ["O", "6c", 0.0141, 0.6021, 0.7515]], "relaxed_in": "r²SCAN", "before_relaxation": {"source": "a calculated one from the Open Quantum Materials Database", "space_group": "P6_3", "cell": {"a": 5.186, "c": 8.805}, "sites": [["Rb", "2a", 0, 0, 0], ["Al", "2b", "1/3", "2/3", 0.1911], ["Si", "2b", "1/3", "2/3", 0.809], ["O", "2b", "1/3", "2/3", 0.9936], ["O", "6c", 0.0141, 0.6196, 0.751]]}}, "values": {"formation_energy_eV_per_atom": -3.02, "energy_above_hull_meV_per_atom": 0, "cohesive_energy_eV_per_atom": 5.93, "band_gap_eV": 5.27, "gap_is_direct": false, "least_direct_gap_eV": 5.32, "density_g_per_cm3": 3.21, "volume_Å3_per_atom": 15.11, "magnetic_order": "none", "dimensions_of_bonding": 3, "is_polar": true, "nearest_neighbours_Å": {"Si–O": 1.62, "Al–O": 1.74, "Rb–O": 3.04}, "neighbours": {"Rb": "9 O (3 at 3.04, 3 at 3.06 and 3 at 3.08 Å)", "Al": "4 O at 1.74 Å [AlO₄ tetrahedron]", "Si": "4 O at 1.62 Å [SiO₄ tetrahedron]", "O1": "1 Si at 1.62 Å, 1 Al at 1.74 Å (Si–O–Al 180°) and 3 Rb at 3.04 Å", "O2": "1 Si at 1.62 Å, 1 Al at 1.74 Å (Si–O–Al 145°) and 2 Rb at 3.06 and 3.08 Å"}, "shortest_distances_of_other_pairs_Å": {"Al–Si": 3.21, "Rb–Si": 3.47, "Rb–Al": 3.48}, "lowest_mixture_of_other_formulas": [{"formula": "Rb2Al2Si3O10", "space_group": "Fdd2", "share_of_atoms": 0.809, "formation_energy_eV_per_atom": -3.021, "structure_is_from": "the Materials Project"}, {"formula": "RbAlO2", "space_group": "Pbca", "share_of_atoms": 0.191, "formation_energy_eV_per_atom": -2.786, "structure_is_from": "OQMD"}], "energy_above_that_mixture_meV_per_atom": -44}, "measured": ["Measured on RbAlSiO4 (Pna21): density 3.14 g/cm³."], "notes_on_the_results": {"notes": ["Through its 4 O, Al shares corners with 4 Si. Through its 4 O, Si shares corners with 4 Al. That count leaves out Rb.", "Another structure of this formula, one from the Materials Project in space group Pna2_1, lies 5 meV per atom below the crystal, which counts as a tie, and has nearly the same volume.", "No moments survive from a start with parallel spins.", "The band gap is indirect, from a point near k = (0, 0, 0.2) to Γ. At their nearest, the two edges' k-points lie 0.14 Å⁻¹ apart. The least direct gap lies at a point near k = (0, 0, 0.07). Here k is in the reciprocal axes of the conventional cell."]}, "run_times": {"relaxation_and_ground_state": ["The learned potential PET-MAD, first guess at the structure, which DFT may not use (14 atoms): 12 s on 4 vCPUs (AMD EPYC).", "r²SCAN single point, 2 runs (14 atoms): 16 s (75 k-points, spin-polarised) and 19 s (245 k-points) on 4 vCPUs (Intel Xeon).", "r²SCAN relaxation (14 atoms, 75 k-points, 5 steps): 17 s on 4 vCPUs (Intel Xeon).", "r²SCAN single point with band energies, 3 runs (14 atoms, 75 k-points): from 8 s (bands at 6 k-points) to 21 s (bands at 60 k-points) on 4 vCPUs (Intel Xeon), summing to 39 s.", "Together these used 6.9 vCPU-minutes."]}}